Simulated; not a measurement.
{"formula": "Y2Mo3O12", "space_group": "P-42_1m", "property": "band gap", "method": {"name": "HSE06, without phonons or spin–orbit coupling, but for the values that name the coupling", "program": "dft"}, "notes": ["HSE06's band edges were sought on its k-mesh, at points where the ground state's bands lie at or near their edges, and where its own levels pointed to a narrower gap. So a place that symmetry doesn't fix is usually taken from those bands, and is only rough.", "Coordinates of k are in the reciprocal axes of the conventional cell.", "The remaining notes are on the crystal's structure and ground state.", "A real form can lie above another if it is made at high pressure or temperature. DFT can also misrank two forms, as r²SCAN puts rutile above anatase, and hcp Co above bcc."], "caution": "The crystal's structure or ground state is in some doubt; see the notes after the results.", "structure": {"cell": {"a": 7.366, "c": 10.569}, "sites": [["Y", "4e", 0.1865, 0.6865, 0.2615], ["Mo", "2a", 0, 0, 0], ["Mo", "4e", 0.2069, 0.7069, 0.6444], ["O", "4e", 0.1946, 0.6946, 0.4789], ["O", "4e", 0.3734, 0.8734, 0.6904], ["O", "8f", 0.0045, 0.225, 0.704], ["O", "8f", 0.0407, 0.8095, 0.0967]], "relaxed_in": "r²SCAN", "starting_structure": "a calculated one from the Materials Project"}, "values": {"band_gap_eV": 5.03, "gap_type": "indirect, but nearly direct", "valence_top_at": "near k = (0.26, 0.26, 0)", "conduction_bottom_at": "Γ", "least_direct_gap_eV": 5.04, "least_direct_gap_at": "Γ", "band_gap_with_spin_orbit_eV": 5.02}, "measured": ["Measured on Y2Mo3O12 (phase not stated): optical gap 4.1 eV (undoped, sol-gel sample, absorbs water, optical absorption)."], "ground_state": {"method": "r²SCAN", "program": "dft", "energy_above_hull_meV_per_atom": 8, "band_gap_eV": 3.98, "magnetic_order": "none"}, "notes_on_the_results": {"notes": ["The gap with spin–orbit coupling is HSE06's, less the 0.01 eV that the coupling takes from the gap in r²SCAN on this structure.", "The remaining notes are on the crystal's structure and ground state.", "The crystal lies 8 meV per atom above another structure of this formula, one built by analogy with a form of Sm₂Mo₃O₁₂, in space group C2/c."], "on_the_method": {"known_error": "In our tests on 35 oxides of early transition metals to which it gave over 4 eV, HSE06's gap was always wider than the measured one, mostly an edge of absorption, by 1.0 eV on average."}}, "run_times": {"this_property": ["HSE06 single point with band energies (34 atoms, 8 k-points, bands at 4 k-points): 93 s on 16 vCPUs (AMD EPYC).", "r²SCAN+SOC single point with band energies (34 atoms, 3×3×3 k-mesh, with a search for the band edges over many further k-points): 1.9 min on 16 vCPUs (AMD EPYC).", "Together these used 54 vCPU-minutes.", "Of these, the runs added for a study of the band edges with spin–orbit coupling (methods run: r²SCAN+SOC) used 30 vCPU-minutes.", "A calculation may also rest on runs that weren't added for it."]}}